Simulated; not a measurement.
{"property": "formation energy and charge levels of a defect in a 2D semiconductor or insulator", "host": "monolayer WSe₂ (2H)", "formula": "WSe2", "defect": "Ge on a site of W", "symbol": "Ge_W", "series": ["Atoms on a site of W, in monolayer WSe₂, with what is put in changing", "Monolayers with Ge on the site of a cation, with the host changing"], "method": "Plane-wave PAW DFT in our DFT code, on a free-standing monolayer that repeats only in its plane, with no symmetry and no vibrations. r²SCAN+rVV10 made 77 rough relaxations in a cell of 48 sites at one k-point, from different sites, remade bonds, random moves and net spins, and from the lowest neutral shapes among 120 relaxations in the learned potential PET-MAD and in another. r²SCAN+rVV10 relaxed the lowest few at each charge in the main cell of 108 sites at Γ, and HSE06, which has no dispersion here, relaxed the lowest few of those, and each charge's shape at the next. r²SCAN+rVV10 also tried HSE06's lowest. rev-vdW-DF2 relaxed only r²SCAN+rVV10's lowest, or failing that HSE06's. Each of these three functionals has its own lattice, which is held. Forces were brought under 0.025 eV/Å. The charges from −2 to +2 were tried. The screened hybrid is a single point on HSE06's structure. It is r²SCAN with a share of exact exchange that follows the sheet's calculated screening, from 6% at short range to 100% at long range. Spin–orbit coupling is only in the values that name it, which are single points with any moment along the normal. Each listed charge's lowest state in the main cell was tested by our DFT code's search for lower electronic states. A charged cell is corrected to a lone defect by our own form of the dielectric-slab correction (after Komsa and others, Phys. Rev. X 4, 031044), with r²SCAN+rVV10's static polarisabilities and the far atoms' potentials.", "lab_check_and_known_error": "This kind missed its lab check for levels, sites and ionisation energies, and passed it for the type of doping. The levels were measured by tunnelling in Mo and W dichalcogenides on substrates, while these sheets are free, and are themselves uncertain by 0.1 to 0.35 eV. With spin–orbit shifts added, HSE06's one-electron levels missed 21 measured depths by 0.30 eV on average (14% of the gap, against a mark of 10%), mostly by being shallower, and ordered 87% of clearly different pairs rightly. Its charge transition levels missed 12 by 0.29 eV (15%), the screened hybrid's by 0.27 (14%), and both ordered only 55% rightly. HSE06 had the measured type of doping in 24 of 26 cases, and the site, shape or spin in 10 of 14, some of them measured on thicker crystals, and two hosts' ionisation energies missed by 3% on average. Before doubtful measurements were set aside those were 25 of 29, 10 of 15 and, for three hosts, 6%. No formation energy was checked against a measurement. In r²SCAN+rVV10, and mostly in Mo and W dichalcogenides, a cell about twice as large moved formation energies and levels by 0.02 eV on average (under 1% of the mean energy or gap), though a shallow carrier's can move by 0.2. In that functional VASP repeated 49 formation energies to 0.02 eV on average (0.7% of their mean size), and 99 levels to under 0.01 eV (0.3% of the gap). In 59 cases from across this kind, a search with three times the starts found an HSE06 state that was over 0.1 eV lower (4% of a typical gap) at 10 of 195 charges, by up to 0.85 eV, though at none in a Mo or W dichalcogenide.", "definitions": "A defect counts as named while its guests stay near their sites and no other atom leaves its own by most of a bond. Other defects of the same atoms, such as swaps, weren't searched in full. Charge transition levels are thermodynamic, between the lowest shapes and spins found at each charge, and include the weakly screened energy of charging a sheet in vacuum. Of the band gaps, only the screened hybrid's and G₀W₀'s have that energy too, so a level just beyond another method's edge (a negative depth) can be inside a free sheet's gap. The screened hybrid's depths can be a few tenths of an eV too large, as its gap is mostly wider than G₀W₀'s and lacks spin–orbit coupling. A substrate or a dielectric would narrow the gap, and make donors and acceptors shallower. A carrier spreads over the cell if its mean weight on the outer half of the atoms is over 60% of that on all. A charge that is only such a carrier isn't counted, and a method that doesn't hold a charge has no value for its levels. A defect that is positive at mid-gap acts as a donor, and one that is negative as an acceptor, while a neutral one may still be a deep trap. There two charges are given where a level lies within 0.1 eV, and a neutral defect's spread carrier counts as given up. The screening length is 2π times the in-plane polarisability. One-electron levels are Kohn–Sham eigenvalues above that method's valence band, aligned by the far atoms with no charge correction. They're among the ten bands on either side of the last filled one, less those that spread over the cell. Without spin or spin–orbit coupling each holds two electrons. HSE06's solid reservoirs have r²SCAN+rVV10's cells, which are scaled to its own minimum unless they hold layers, chains or molecules. In a limit that is rich in one of the host's elements, the monolayer sets the other's, and no further compound is considered. A method in which the monolayer is unstable against its elements has no such limits. Heights count from the bent sheet, and nearest atoms are in Å from the defect's middle, with z along the normal. Moments are Hirshfeld's. A small v is a vacancy.", "notes": ["Ge_W(+1) has another spin within 0.05 eV in HSE06, so its spin is undecided.", "Ge_W(0) is counted, in r²SCAN+rVV10 and the runs that start from it, with another shape. There: One Ge lies on a site of W, with 6 Se at 2.57 Å.", "Ge_W(0) has another spin within 0.05 eV in HSE06, so its spin is undecided.", "Ge_W(0) ended with other moments in r²SCAN+rVV10 with spin–orbit coupling than it started with.", "In r²SCAN+rVV10 the level to the charge +2 lies well inside the valence band, and isn't listed."], "host_values": {"lattice_constants_Å": {"HSE06": [3.287], "r²SCAN+rVV10": [3.299], "rev-vdW-DF2": [3.304]}, "bonds_in_HSE06_Å": {"W–Se": [2.52]}, "band_gap_eV": {"HSE06": 2.08, "screened hybrid": 2.58, "r²SCAN+rVV10": 1.7, "rev-vdW-DF2": 1.6, "r²SCAN+rVV10 with spin–orbit coupling": 1.41, "G₀W₀ from r²SCAN, on HSE06's structure": 2.35}, "valence_band_from_the_vacuum_eV": {"HSE06": -5.47, "screened hybrid": -5.77, "r²SCAN+rVV10": -5.34, "rev-vdW-DF2": -5.31, "r²SCAN+rVV10 with spin–orbit coupling": -5.09}, "static_screening_length_in_r²SCAN+rVV10_Å": 44.1, "formation_energy_eV_per_formula_unit": {"HSE06": -1.94, "r²SCAN+rVV10": -1.62, "rev-vdW-DF2": -1.48}}, "formation_energy_when_neutral_eV": {"caution": "Some of these results are doubtful; see the notes after them.", "from diamond-structure Ge and bcc W": {"HSE06": 4.61, "r²SCAN+rVV10": 4.25, "rev-vdW-DF2": 4.02}, "on the two limits": "They are lower bounds, since a guest's own compounds with the host's elements may form first, which can raise them by several eV.", "W-rich, with Ge from diamond-structure Ge": {"HSE06": 4.61, "r²SCAN+rVV10": 4.25, "rev-vdW-DF2": 4.02}, "Se-rich, with Ge from diamond-structure Ge": {"HSE06": 2.67, "r²SCAN+rVV10": 2.63, "rev-vdW-DF2": 2.54}, "notes_on_the_results": {"caution": ["At the charge 0, r²SCAN+rVV10 has another shape or spin than HSE06, and rev-vdW-DF2 starts from that."]}}, "charge_with_the_Fermi_level_at_mid_gap": {"HSE06": "0 or -1", "screened hybrid": "0 or -1", "r²SCAN+rVV10": "0 or -1", "rev-vdW-DF2": "0 or -1"}, "charges_stable_within_the_gap": {"HSE06": [1, 0, -1, -2], "screened hybrid": [1, 0, -1, -2]}, "charge_transition_levels": [{"transition": "(+1/0)", "caution": "Some of these results are doubtful; see the notes after them.", "from_the_vacuum_eV": {"HSE06": -5.3, "screened hybrid": -5.35, "r²SCAN+rVV10": -5.34, "rev-vdW-DF2": -5.35, "r²SCAN+rVV10 with spin–orbit coupling": -5.29}, "above_the_valence_band_eV": {"HSE06": 0.17, "screened hybrid": 0.41, "r²SCAN+rVV10": 0.01, "rev-vdW-DF2": -0.04, "r²SCAN+rVV10 with spin–orbit coupling": -0.2}, "below_the_conduction_band_eV": {"HSE06": 1.9, "screened hybrid": 2.16, "r²SCAN+rVV10": 1.69, "rev-vdW-DF2": 1.64, "r²SCAN+rVV10 with spin–orbit coupling": 1.61}, "notes_on_the_results": {"caution": ["At the charge 0, r²SCAN+rVV10 has another shape or spin than HSE06, and rev-vdW-DF2 starts from that."]}}, {"transition": "(0/-1)", "caution": "Some of these results are doubtful; see the notes after them.", "from_the_vacuum_eV": {"HSE06": -4.44, "screened hybrid": -4.41, "r²SCAN+rVV10": -4.44, "rev-vdW-DF2": -4.49, "r²SCAN+rVV10 with spin–orbit coupling": -4.4}, "above_the_valence_band_eV": {"HSE06": 1.03, "screened hybrid": 1.35, "r²SCAN+rVV10": 0.9, "rev-vdW-DF2": 0.82, "r²SCAN+rVV10 with spin–orbit coupling": 0.69}, "below_the_conduction_band_eV": {"HSE06": 1.05, "screened hybrid": 1.22, "r²SCAN+rVV10": 0.8, "rev-vdW-DF2": 0.78, "r²SCAN+rVV10 with spin–orbit coupling": 0.72}, "notes_on_the_results": {"caution": ["At the charge 0, r²SCAN+rVV10 has another shape or spin than HSE06, and rev-vdW-DF2 starts from that."]}}, {"transition": "(-1/-2)", "from_the_vacuum_eV": {"HSE06": -3.59, "screened hybrid": -3.6, "r²SCAN+rVV10": -3.61, "rev-vdW-DF2": -3.65, "r²SCAN+rVV10 with spin–orbit coupling": -3.56}, "above_the_valence_band_eV": {"HSE06": 1.88, "screened hybrid": 2.16, "r²SCAN+rVV10": 1.74, "rev-vdW-DF2": 1.66, "r²SCAN+rVV10 with spin–orbit coupling": 1.53}, "below_the_conduction_band_eV": {"HSE06": 0.19, "screened hybrid": 0.41, "r²SCAN+rVV10": -0.04, "rev-vdW-DF2": -0.06, "r²SCAN+rVV10 with spin–orbit coupling": -0.12}}], "agreement_of_the_methods": "HSE06, r²SCAN+rVV10 and rev-vdW-DF2 agree on the sign of the formation energy from the elements, and span 0.59 eV, or 13% of the largest. HSE06, screened hybrid, r²SCAN+rVV10 and rev-vdW-DF2 agree on its charge at mid-gap, though a level lies close to there. From the vacuum, the 4 functionals' (+1/0) levels span 0.05 eV, or 2% of HSE06's gap. From the vacuum, the 4 functionals' (0/-1) levels span 0.08 eV, or 4% of HSE06's gap. From the vacuum, the 4 functionals' (-1/-2) levels span 0.06 eV, or 3% of HSE06's gap.", "states": [{"charge": 1, "method": "HSE06", "net_spin_μB": 1, "structure": "One Ge lies on a site of W, with 6 Se at 2.56 Å.", "largest_moments_μB": ["W 0.35", "W 0.35", "W 0.30", "W 0.30", "W -0.29", "W -0.29", "W 0.06"], "Bader_charges_e": ["Ge +1.02"], "one_electron_levels_in_the_gap_eV": {"HSE06": ["0.09: up, filled, 68% on W, 31% on Se", "0.77: up, empty, 62% on W, 34% on Se", "1.56: up, empty, 64% on Se, 24% on W, 12% on Ge", "1.80: up, empty, 71% on W, 28% on Se", "2.06: up, empty, 55% on W, 44% on Se", "0.72: down, empty, 60% on W, 34% on Se, 6% on Ge", "0.87: down, empty, 64% on W, 33% on Se", "1.63: down, empty, 63% on Se, 26% on W, 11% on Ge", "1.92: down, empty, 68% on W, 31% on Se"], "r²SCAN+rVV10 with spin–orbit coupling": ["0.16: empty", "0.23: empty", "0.37: empty", "0.99: empty", "1.05: empty", "1.23: empty", "1.36: empty", "1.40: empty"]}, "charge_correction_eV": 0.72, "nearest_atoms": ["Ge 0.00 0.00 0.00", "Se 0.00 1.99 -1.61", "Se 1.72 -1.00 -1.61", "Se -1.72 -1.00 1.61", "Se -1.72 -1.00 -1.61", "Se 0.00 1.99 1.61", "Se 1.73 -1.00 1.61", "W -1.68 2.98 0.00", "W 1.69 2.98 0.00", "W -3.43 -0.02 0.00", "W 3.43 -0.02 0.00", "W -1.75 -2.95 0.00", "W 1.75 -2.95 0.00"], "next_states_found": [{"higher_by_eV": {"HSE06": 0.03}, "net_spin_μB": 3, "structure": "One Ge lies on a site of W, with 6 Se at 2.56 Å."}, {"higher_by_eV": {"HSE06": 0.1}, "net_spin_μB": 1, "structure": "One Ge lies 0.39 Å along the normal and 0.60 Å sideways from a site of W, with 5 Se at 2.42 (×2), 2.48, 2.54 and 2.59 Å and 2 W at 2.86 and 2.88 Å. From it, that site's other neighbours are 1 Se at 3.52 Å. The sheet bends by 0.2 Å across the cell."}]}, {"charge": 0, "method": "HSE06", "net_spin_μB": 2, "structure": "One Ge lies 0.31 Å along the normal and 0.59 Å sideways from a site of W, with 5 Se at 2.44 (×2), 2.48 (×2) and 2.57 Å and 2 W at 2.88 Å. From it, that site's other neighbours are 1 Se at 3.45 Å.", "largest_moments_μB": ["W 0.39", "W 0.39", "W 0.31", "W 0.31", "Se 0.14", "Ge 0.05"], "Bader_charges_e": ["Ge +0.91"], "one_electron_levels_in_the_gap_eV": {"HSE06": ["0.12: up, filled, 59% on W, 39% on Se", "0.23: up, filled, 67% on W, 32% on Se", "1.84: up, empty, 72% on W, 27% on Se", "1.91: up, empty, 56% on Se, 34% on W, 10% on Ge", "0.99: down, empty, 52% on W, 42% on Se, 6% on Ge", "1.11: down, empty, 66% on W, 32% on Se", "2.05: down, empty, 52% on Se, 41% on W, 7% on Ge"], "r²SCAN+rVV10 with spin–orbit coupling": ["0.11 (×2): filled", "0.38 (×2): empty", "1.12 (×2): empty"]}, "nearest_atoms": ["Ge 0.00 0.00 0.36", "Se 0.00 2.38 1.34", "Se -1.66 -0.31 -1.46", "Se 1.65 -0.31 -1.46", "Se -1.87 -0.42 1.86", "Se 1.87 -0.43 1.86", "Se 0.00 2.67 -1.82", "W 1.66 -2.34 0.13", "W -1.67 -2.34 0.13", "W -1.66 3.55 -0.14", "W 1.65 3.55 -0.14", "W 3.42 0.56 0.06", "W -3.43 0.56 0.06", "Se 0.00 -3.26 1.79", "Se 0.00 -3.20 -1.56"], "next_states_found": [{"higher_by_eV": {"HSE06": 0.02}, "net_spin_μB": 2, "structure": "One Ge lies on a site of W, with 6 Se at 2.56 Å."}, {"higher_by_eV": {"HSE06": 0.02}, "net_spin_μB": 0, "structure": "One Ge lies 0.31 Å along the normal and 0.58 Å sideways from a site of W, with 5 Se at 2.44 (×2), 2.48 (×2) and 2.57 Å and 2 W at 2.88 Å. From it, that site's other neighbours are 1 Se at 3.45 Å. Its moments are opposed (a broken-symmetry state), so this isn't a true gap between multiplets."}]}, {"charge": -1, "method": "HSE06", "net_spin_μB": 1, "structure": "One Ge lies on a site of W, with 6 Se at 2.52 (×2) and 2.57 (×4) Å.", "largest_moments_μB": ["W 0.34", "W 0.34", "W 0.12", "W 0.11", "W -0.08", "W -0.08", "W 0.06"], "Bader_charges_e": ["Ge +1.04"], "one_electron_levels_in_the_gap_eV": {"HSE06": ["0.09: up, filled, 64% on W, 30% on Se, 5% on Ge", "0.40: up, filled, 65% on W, 33% on Se", "0.47: up, filled, 65% on W, 33% on Se", "1.77: up, empty, 64% on Se, 25% on W, 12% on Ge", "1.94: up, empty, 65% on W, 34% on Se", "0.32: down, filled, 63% on W, 30% on Se, 7% on Ge", "0.48: down, filled, 65% on W, 33% on Se", "1.10: down, empty, 62% on W, 35% on Se", "1.85: down, empty, 62% on Se, 27% on W, 10% on Ge"], "r²SCAN+rVV10 with spin–orbit coupling": ["0.08: filled", "0.11: filled", "0.26: filled", "0.35: filled", "0.56: empty", "1.18: empty", "1.24: empty"]}, "charge_correction_eV": 0.75, "nearest_atoms": ["Ge 0.00 0.00 0.00", "Se 1.69 -0.98 -1.59", "Se 1.69 -0.98 1.59", "Se -1.74 -1.01 -1.60", "Se 0.01 2.01 -1.60", "Se -1.74 -1.01 1.60", "Se 0.01 2.01 1.60", "W 3.39 0.01 0.00", "W 1.70 -2.94 0.00", "W 1.72 2.96 0.00", "W -1.70 -2.97 0.00", "W -1.65 3.01 0.00", "W -3.43 -0.07 0.00"], "next_states_found": [{"higher_by_eV": {"HSE06": 0.07}, "net_spin_μB": 1, "structure": "One Ge lies 0.28 Å along the normal and 0.53 Å sideways from a site of W, with 5 Se at 2.45 (×3), 2.50 and 2.55 Å and 2 W at 2.93 Å. From it, that site's other neighbours are 1 Se at 3.36 Å."}]}, {"charge": -2, "method": "HSE06", "net_spin_μB": 0, "structure": "One Ge lies on a site of W, with 6 Se at 2.54 Å.", "Bader_charges_e": ["Ge +1.08"], "one_electron_levels_in_the_gap_eV": {"HSE06": ["0.33: filled, 64% on W, 29% on Se, 7% on Ge", "0.65 (×2): filled, 64% on W, 34% on Se", "1.93: empty, 63% on Se, 27% on W, 10% on Ge"], "r²SCAN+rVV10 with spin–orbit coupling": ["0.13 (×2): filled", "0.32 (×2): filled", "0.53 (×2): filled", "1.32 (×2): empty"]}, "charge_correction_eV": 2.99, "nearest_atoms": ["Ge 0.00 0.00 0.00", "Se 0.00 1.98 1.59", "Se 1.72 -0.99 -1.59", "Se -1.72 -0.99 1.59", "Se 0.00 1.98 -1.59", "Se 1.72 -0.99 1.59", "Se -1.72 -0.99 -1.59", "W -1.70 2.96 0.00", "W -3.41 -0.01 0.00", "W 1.71 -2.95 0.00", "W 3.41 -0.01 0.00", "W 1.70 2.96 0.00", "W -1.71 -2.95 0.00"]}], "lowest_neutral_shapes_of_the_search": [{"method": "r²SCAN+rVV10, roughly, in the small cell", "above_the_lowest_eV": 0.0, "net_spin_μB": 2, "structure": "One Ge lies on a site of W, with 6 Se at 2.55 (×4) and 2.59 (×2) Å."}, {"method": "r²SCAN+rVV10, roughly, in the small cell", "above_the_lowest_eV": 0.07, "net_spin_μB": 2, "structure": "One Ge lies 0.31 Å along the normal and 0.60 Å sideways from a site of W, with 5 Se at 2.43 (×2), 2.48 (×2) and 2.60 Å and 2 W at 2.89 Å. From it, that site's other neighbours are 1 Se at 3.46 Å."}], "run_times": ["r²SCAN+rVV10 single point in our DFT code (48 atoms): 18 s on 4 vCPUs (AMD EPYC).", "r²SCAN+rVV10 rough relaxations of the search, up to eight in turn, in our DFT code, 17 runs (48 atoms): 62 to 1,240 s each on 4 vCPUs (AMD EPYC, Intel Xeon).", "relaxations with a learned potential, and not DFT (48 atoms): 8 s on one shared H100.", "relaxations with the learned potential PET-MAD, and not DFT (48 atoms): 92 s on 16 vCPUs (AMD EPYC).", "r²SCAN+rVV10 single point in our DFT code, 6 runs (108 atoms): 31 to 205 s each on 16 vCPUs (AMD EPYC, Intel Xeon).", "r²SCAN+rVV10 relaxation in our DFT code, 14 runs (108 atoms): 72 to 469 s each on 16 vCPUs (AMD EPYC, Intel Xeon).", "HSE06 single point in our DFT code (108 atoms): 14 s on one H200.", "HSE06 relaxation in our DFT code, 12 runs (108 atoms): 13 to 23 s each on one H200.", "HSE06 relaxation in our DFT code (108 atoms): 192 s on 16 vCPUs (AMD EPYC).", "HSE06 search for a lower electronic state in our DFT code, 4 runs (108 atoms): 37 to 50 s each on one H200.", "r²SCAN+rVV10 search for a lower electronic state in our DFT code, 8 runs (108 atoms): 347 to 1,252 s each on 16 vCPUs (AMD EPYC, Intel Xeon).", "screened hybrid single point in our DFT code (108 atoms): 24 s on one H100.", "screened hybrid single point with a search for a lower electronic state in our DFT code, 4 runs (108 atoms): 40 to 106 s each on one H200.", "rev-vdW-DF2 single point in our DFT code (108 atoms): 27 s on 16 vCPUs (AMD EPYC).", "rev-vdW-DF2 relaxation with a search for a lower electronic state in our DFT code, 4 runs (108 atoms): 70 to 250 s each on 16 vCPUs (AMD EPYC, Intel Xeon).", "r²SCAN+rVV10 spin–orbit single point in our DFT code (108 atoms): 14 s on one H100.", "r²SCAN+rVV10 spin–orbit single point with a search for a lower electronic state in our DFT code (108 atoms): 61 s on one H100.", "HSE06 search for a lower electronic state in our DFT code, 2 runs (108 atoms): 2,066 to 2,236 s each on 16 vCPUs (AMD EPYC).", "r²SCAN+rVV10 spin–orbit single point with a search for a lower electronic state in our DFT code, 3 runs (108 atoms): 17 to 214 s each on one H200."]}